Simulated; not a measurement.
{"formula": "KCu2NbSe4", "space_group": "Ama2", "property": "point defect", "of": {"defect": "Cu on Nb's site"}, "method": {"name": "DD-RSH-CAM supercell at one k-point, with the atoms held where r²SCAN+rVV10 left them after a search in PBEsol, and corrected for its size", "program": "VASP 6.6.1, with our DFT code for the band gap and the permittivities, our DFT code for the step to the valence-band top, and pydefect 0.10.1 for the correction", "known_error": "This sort of defect wasn't checked systematically, but donors' levels deeper than 0.1 eV were 0.4 eV from measured ones on average, and anion vacancies' 0.2 eV. Any check of this hybrid's levels against measurement, here or in the notes, used r²SCAN's step from the supercell's highest filled level to the valence-band top. None was repeated with the hybrid's own step, which is used here. That step is calculated in our DFT code, and is taken to be the same in VASP."}, "notes": ["Charges from +2 to −4 were calculated, in a supercell of 48 atoms whose images lie 9.5 Å apart. There, at one mean-value k-point, away from Γ, VASP relaxed 27 defect structures with PBEsol, and then, with r²SCAN+rVV10, the best at each charge that the defect held. A relaxation stops, often at its first step in the second functional, once it is predicted to gain under 4 meV more in the first or 8 meV in the second, and that gain is counted. One that runs out of steps may have up to 50 meV left. The size correction (after Kumagai and Oba) uses a static permittivity of 8.4 to 14.1 by axis.", "Where Cu has a partly filled d or f shell, its levels are less sure, since its structures and spins come from semilocal functionals, and a hybrid too can misplace such a shell.", "Each charge's spin was chosen at a k-point that splits degenerate levels, and in PBEsol unless another came close there, so a higher one may be the true one. Only the nearest neighbours are listed, so longer bonds may be left out.", "The remaining notes are on the crystal's structure and ground state.", "r²SCAN+rVV10 puts Cu's and Ag's filled d levels too high, so such a compound's gap is typically 0.6 to 1.1 eV too narrow, and can close."], "caution": "Some of these results are doubtful; see the notes after them.", "values": {"host_band_gap_eV": 2.73, "stable_charges": null, "transition_levels": [{"charges": "+1/-1", "above_valence_band_eV": null, "below_conduction_band_eV": null}, {"charges": "-1/-2", "above_valence_band_eV": null, "below_conduction_band_eV": null}, {"charges": "-2/-3", "above_valence_band_eV": 2.01, "below_conduction_band_eV": 0.72}]}, "structure": {"cell": {"a": 7.62, "b": 18.814, "c": 5.639}, "sites": [["K", "4b", 0.25, 0.1822, 0], ["Cu", "4a", 0, 0, 0.2634], ["Cu", "4b", 0.25, 0.3929, 0.2453], ["Nb", "4b", 0.25, 0.3895, 0.7454], ["Se", "4b", 0.25, 0.2868, 0.4904], ["Se", "4b", 0.25, 0.4972, 0.4972], ["Se", "8c", 0.0089, 0.1076, 0.4964]], "relaxed_in": "r²SCAN+rVV10", "starting_structure": "a measured one from the Crystallography Open Database"}, "ground_state": {"method": "r²SCAN+rVV10", "program": "our DFT code", "energy_above_hull_meV_per_atom": 0, "magnetic_order": "none"}, "notes_on_the_results": {"notes": ["VASP then ran DD-RSH-CAM on eight of the defect's structures and on the perfect cell, with the atoms held. Those are the states that were stable in r²SCAN or might become so, with any other spin that lay lowest in PBEsol but that neither of the two could hold, and the hybrid hasn't tested any other charge. The valence-band top is the perfect cell's highest level, moved by DD-RSH-CAM's own step from its k-point to the true top, and the gap of 2.7 eV is DD-RSH-CAM's by our DFT code. The step from the perfect cell's highest filled level to the valence-band top is 0.24 eV, by two DD-RSH-CAM runs in our DFT code on r²SCAN+rVV10's structures: the perfect supercell at its one k-point, and the crystal's own cell on a k-mesh. Having only one k-point shifts that level, usually downwards through the exact exchange, and counting the step from it cancels that error. DD-RSH-CAM's share of exact exchange falls from 100% at short range to 17% at long range, which is the inverse of the crystal's electronic permittivity, and is half way between at 0.4 Å. Where a band edge is made of d levels whose shell isn't full, DD-RSH-CAM's gap can be far too wide: by 1 to 3 eV in the monoxides from MnO to NiO (Liu et al., 2020, J. Phys.: Condens. Matter 32, 015502). In our tests it is 0.7 eV too wide in TiO₂, whose shell is empty, and in LiCoO₂, whose cobalt has no moment, it is 6.5 eV where HSE06 gives 4.2. In our tests DD-RSH-CAM gives Cu₂O its measured gap, but makes those of CuCl, CuBr and CuI 0.5 to 0.8 eV too wide.", "The level (−2/−3) lies 2.01 eV above the valence-band top and 0.72 eV below the conduction-band bottom.", "At a charge of −3, with one unpaired electron and 86% of the atoms' spin on one Cu, it has 4 Se at 2.43 to 2.76 Å and 4 Cu at 2.63 to 2.82 Å, where Nb had 4 Se at 2.41 to 2.46 Å and 4 Cu at 2.82 Å. At a charge of −2, with two unpaired electrons and 45% of the atoms' spin on one Cu, it has 4 Se at 2.40 to 2.52 Å and 4 Cu at 2.62 to 2.85 Å, where Nb had 4 Se at 2.41 to 2.46 Å and 4 Cu at 2.82 Å. At a charge of −1, with three unpaired electrons and 76% of the atoms' spin on four Se and one Cu, it has 4 Se at 2.36 to 2.47 Å and 4 Cu at 2.76 Å, where Nb had 4 Se at 2.41 to 2.46 Å and 4 Cu at 2.82 Å. At a charge of +1, with one unpaired electron and 85% of the atoms' spin on three Cu, it has 4 Se at 2.31 to 2.41 Å and 4 Cu at 2.44 to 2.86 Å, where Nb had 4 Se at 2.41 to 2.46 Å and 4 Cu at 2.82 Å, and lies 0.5 Å off the site, and one Se atom has moved 1.1 Å off its site, and two Se have formed a bond of 2.55 Å.", "At a charge of +1, DD-RSH-CAM leaves a force of 1.6 eV/Å, net of any in the perfect cell, on an atom, so that state might gain up to some tenths of an eV by relaxing.", "In r²SCAN another spin lay about as low at a charge of +1, 0 and −1. The hybrid may not have been run with that spin, so such a charge may be more stable than it seems here.", "With two or more holes, this defect may have a lower structure than the search found, since the atoms around it can then bond or move in more ways than were tried. So the values that this is likeliest to change aren't given, and the others are for the structures that were found."]}, "run_times": {"this_property": ["Our DFT code, r²SCAN DFPT permittivity and Born charges with their ground state (16 atoms, 48 k-points, further k-points of its own for the field's response): 5 s on one H100 GPU.", "Our DFT code, RPA@r²SCAN dielectric matrix at one q-point with its ground state (16 atoms, 3 k-points, 1,686 empty bands, 150 eV screening cutoff): 1.7 min on 16 vCPUs (Intel Xeon).", "Our DFT code, DD-RSH-CAM single point (16 atoms, 36 k-points): 4.3 min on 16 vCPUs (AMD EPYC).", "Our DFT code, DD-RSH-CAM's screened stand-in single point with band energies (16 atoms, 36 k-points, bands at 3 k-points): 6.0 min on 16 vCPUs (AMD EPYC).", "Our DFT code, r²SCAN single point, 2 runs (16 atoms): 21 s (24 k-points) and 43 s (120 k-points) on 4 vCPUs (AMD EPYC).", "Our DFT code, r²SCAN single point with band energies (16 atoms, 24 k-points, bands at 50 k-points): 20 s on 16 vCPUs (AMD EPYC).", "Our DFT code, r²SCAN single point with band energies (16 atoms, 24 k-points, bands at 18 k-points): 38 s on 4 vCPUs (AMD EPYC).", "Our DFT code, HSE06 single point with band energies (16 atoms, 36 k-points, bands at 3 k-points): 4.2 min on 16 vCPUs (AMD EPYC).", "Our DFT code, r²SCAN single point with band energies (16 atoms, 48 k-points, bands at 4 k-points): 33 s on 4 vCPUs (Intel Xeon).", "Our DFT code, r²SCAN DFPT Γ-point phonons, permittivity and Born charges with their ground state (16 atoms, 48 k-points, further k-points of its own for the field's response): 1.9 min on 16 vCPUs (AMD EPYC).", "Our DFT code, r²SCAN DFPT Γ-point phonons with their ground state (16 atoms, 162 k-points): 2.4 min on 16 vCPUs (AMD EPYC).", "pydefect, finite-size charge corrections, 53 runs: 2 to 5 s each on 4 vCPUs (AMD EPYC), summing to 2.8 min.", "Our DFT code, DD-RSH-CAM single point of the perfect supercell for the step to the valence-band top (48 atoms, 1 k-point): 50 s on 16 vCPUs (Intel Xeon).", "Our DFT code, DD-RSH-CAM single point with band edges for the step to the valence-band top (16 atoms, 60 k-points): 2.1 min on 16 vCPUs (Intel Xeon).", "Its runs, timed or not, include those on the perfect crystal, and the semilocal search for the defect's structures."]}}